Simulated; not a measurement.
{"formula": "Ge", "space_group": "Fd-3m", "property": "point defect", "of": {"defect": "B on Ge's site", "site": ["Ge", "8a", 0.125, 0.125, 0.125]}, "method": {"name": "r²SCAN supercell at one k-point, searched from several starting structures in PBEsol, corrected for its size, and set against HSE06's band edges", "program": "VASP 6.6.1, with our DFT code for the band edges and the permittivity, and pydefect 0.10.1 for the correction", "known_error": "Twenty-four acceptors' levels were 0.26 eV from measured ones on average, and mostly too deep; formation energies were 0.5 eV off for Schottky and Frenkel pairs, nearly all in halides, and a like calculation of neutral oxygen vacancies was 0.8 eV off."}, "caution": "Some of these results are doubtful; see the notes after them.", "structure": {"origin_choice": 2, "cell": {"a": 15.249}, "sites": [["Ge", "8a", 0.125, 0.125, 0.125], ["Ge", "32e", 0.2169, 0.2169, 0.2169], ["Ge", "96g", 0.0674, 0.0674, 0.3704]], "relaxed_in": "r²SCAN", "starting_structure": "a calculated one from the Materials Project"}, "values": {"host_band_gap_eV": 1.42, "stable_charges": [0, -1], "transition_levels": [{"charges": "0/-1", "above_valence_band_eV": 0.07, "below_conduction_band_eV": 1.34, "kind": "probably a shallow acceptor"}], "formation_energy_with_fermi_level_at_valence_band_top_eV": {"0": 1.94, "-1": 2.01}, "formation_energy_with_fermi_level_in_mid_gap_eV": 1.3, "growth_for_these_energies": {"favours_the_defect": "most", "chemical_potentials_from_elements_at_0_K_eV": {"B": -0.02, "Ge": 0.0}, "in_equilibrium_with": ["the phases into which the crystal would decompose, in its place", "solid GeB₃ (structure by analogy)"]}, "unpaired_electrons": {"0": 1, "-1": 0}}, "measured": ["Measured on Ge (diamond, Fd-3m): defect level above the valence band 0.0104 eV (for B, acceptor).", "Measured on Ge (diamond, Fd-3m): defect level above the valence band 0.011 eV (for B, shallow acceptor).", "Measured on Ge (phase not stated): defect level above the valence band 0.0104 eV (for B, 50 to 300 K, acceptor, electrical measurements).", "Measured on Ge (diamond, Fd-3m): defect level above the valence band 0.01 eV (for B, acceptor)."], "ground_state": {"method": "r²SCAN", "program": "our DFT code", "energy_above_hull_meV_per_atom": 45, "magnetic_order": "none"}, "notes_on_the_results": {"notes": ["Charges from +1 to −1 were calculated, in a supercell of 68 atoms whose images lie 10.8 Å apart. There, at one mean-value k-point, away from Γ, VASP relaxed eight defect structures with PBEsol, and then, with r²SCAN, the best at each charge that the defect held. A relaxation stops, often at its first step in the second functional, once it is predicted to gain under 4 meV more in the first or 8 meV in the second, and that gain is counted. One that runs out of steps may have up to 50 meV left. The size correction (after Kumagai and Oba) uses a static permittivity of 11.6. Of three sites it is on the one that is lowest at a charge of −1, by 0.12 and 0.24 eV in PBEsol. Its other charges were started only there, and on another site its levels may differ.", "Aligned by the mean electrostatic potential, HSE06's valence-band top lies 0.13 eV below r²SCAN's, and its conduction-band bottom 0.21 eV above r²SCAN's, whose gap is 1.07 eV with the supercell's settings. Unless it is said below, a deep level stays put while those edges move, so its depth changes by that edge's shift.", "At a charge of 0 the hole has a wide orbital made of the band's own states, so that hole's energy is counted from the valence-band top, and moves with it from r²SCAN to HSE06.", "At a charge of −1, it has 4 Ge at 2.12 Å, where Ge had 4 Ge at 2.43 Å. At a charge of 0, with one unpaired electron, it has 4 Ge at 2.11 Å, where Ge had 4 Ge at 2.43 Å.", "These energies put the crystal 45 meV per atom above its competing phases of other formulas, so it is taken as level with them, which narrows the chemical potentials' range or fixes them.", "With the Fermi level at the valence-band top, the formation energy is 2.07 eV at a charge of +1. By these runs that charge is never stable, and in a larger cell the defect may not keep it.", "The level (0/−1) is probably shallow, since nearly all of its depth is the correction for the cell's size. Only the nearest neighbours are listed, so longer bonds may be left out.", "The remaining notes are on the crystal's structure and ground state.", "Another structure of this formula, a measured one (COD 9011999) in space group Fd-3m too but with its atoms arranged differently, lies 44 meV per atom below the crystal.", "At its size, the gap in r²SCAN is typically 20 to 40% too narrow, by our tests, and can be under half the real one."]}, "run_times": {"this_property": ["Our DFT code, r²SCAN single point (34 atoms, 16 k-points): 17 s on 4 vCPUs (AMD EPYC).", "Our DFT code, HSE06 single point with band energies (34 atoms, 16 k-points, bands at 1 k-point): 1.9 min on 32 vCPUs (AMD EPYC).", "Our DFT code, r²SCAN single point with band energies (34 atoms, 3×3×3 k-mesh, bands at 4 k-points): 10 s on 16 vCPUs (AMD EPYC).", "Our DFT code, r²SCAN DFPT Γ-point phonons, permittivity and Born charges with their ground state (34 atoms, 3×3×3 k-mesh, 4×4×4 k-mesh for the density and further k-points of its own for the field's response): 4.8 min on 16 vCPUs (AMD EPYC).", "pydefect, finite-size charge corrections, 8 runs: 2 to 3 s each on 4 vCPUs (AMD EPYC), summing to 22 s.", "Its runs, timed or not, include those on the perfect crystal, and any on an element, but not those behind its hull of competing phases."]}}